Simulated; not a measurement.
{"formula": "Ta3O7F", "space_group": "Cmmm", "property": "lattice thermal conductivity", "of": {"temperature_K": 300}, "method": {"name": "harmonic phonons by finite displacements in r²SCAN", "program": "Our DFT code for the forces and phonopy 4.13 for the interpolation, with our own scripts for the force constants and sums", "known_error": "In our tests of r²SCAN, 11 of 136 crystals with a measured structure had an imaginary mode, and in 7 crystals whose lowest mode was at 20i to 73i cm⁻¹, VASP's lay within 9 cm⁻¹ of it."}, "notes": ["Wavevectors q are in the reciprocal axes of the conventional cell. After ≡ comes the shortest equivalent one.", "The values leave out spin–orbit coupling.", "The remaining notes are on the crystal's structure and ground state.", "The gap in r²SCAN is typically 20 to 30% too narrow, by our tests."], "caution": "Some of these results are doubtful; see the notes after them.", "structure": {"cell": {"a": 6.625, "b": 10.353, "c": 3.901}, "sites": [["Ta", "2a", 0, 0, 0], ["Ta", "4i", 0, 0.3162, 0], ["O", "2b", 0.5, 0, 0], ["O", "4j", 0, 0.2998, 0.5], ["O", "8p", 0.1898, 0.1415, 0], ["F", "2d", 0, 0, 0.5]], "relaxed_in": "r²SCAN", "starting_structure": "a calculated one from the Alexandria database"}, "values": {"conductivity_W_per_m_K": null}, "ground_state": {"method": "r²SCAN", "program": "our DFT code", "energy_above_hull_meV_per_atom": 62, "magnetic_order": "none"}, "notes_on_the_results": {"notes": ["No conductivity was calculated, since the Boltzmann equation needs every phonon to be real.", "There are imaginary modes at 4 of the 8 wavevectors that were calculated. The lowest calculated mode is 66i cm⁻¹ at q = (1, 0, 1/2) ≡ (0, 1, 1/2). It has 61% of its kinetic energy on F and 39% on O. F moves furthest. So the crystal would distort at 0 K, unless zero-point motion prevents it. Heat can make such a structure stable, which harmonic phonons can't show.", "The remaining notes are on the crystal's structure and ground state.", "The crystal lies 62 meV per atom above another structure of this formula, one from the Materials Project in space group Cmmm too but with its atoms arranged differently."]}, "run_times": {"this_property": ["Our DFT code, r²SCAN single point, 15 runs (11 atoms, 128 k-points): 15 to 28 s each on 4 vCPUs (AMD EPYC), summing to 5.4 min.", "Our DFT code, r²SCAN single point, 62 runs: from 6 s (22 atoms, 64 k-points) to 27 s (44 atoms, 32 k-points) on 16 vCPUs (AMD EPYC), summing to 15 min.", "Our DFT code, r²SCAN DFPT permittivity and Born charges with their ground state (11 atoms, 120 k-points, further k-points of its own for the field's response): 11 s on 16 vCPUs (AMD EPYC).", "phonopy, phonon spectrum and thermal properties from given force constants (11 atoms): 4 s on 4 vCPUs (AMD EPYC).", "phonopy, phonon density of states from given force constants (11 atoms): 3 s on 4 vCPUs (AMD EPYC).", "Together these used 4.4 vCPU-hours."]}}